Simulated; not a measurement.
{"title": "CH₃F breaking its C–F bond, on bare GaSb(110)", "sort": "an etchant's dissociation", "process": "chemical etching, by neutral molecules or atoms in a vacuum, with no ions, light or solvent", "equation": "the surface + CH₃F(g) → CH₃ (on 1 Sb) + F (on 1 Ga)", "notation": "A star marks an atom that is bound to the rest of the solid, a dot a dangling bond, and (g) one molecule or atom in the gas.", "surface": "bare GaSb(110).", "molecules": ["CH₃F, fluoromethane"], "series": [{"series": "A molecule breaks one of its bonds on a bare surface (the surface: bare GaSb(110))", "what_changes": "the etchant", "here": "CH₃F"}, {"series": "A molecule breaks one of its bonds on a bare surface (the etchant: CH₃F)", "what_changes": "the surface and its site", "here": "bare GaSb(110)"}], "method": {"slab": "The slab was cut from the bulk crystal, with 5 atomic layers and a bare, relaxed back. The lowest 2 are held. For this record DFT relaxed all but the 24 held atoms of the slab's 60 (Ga₃₀Sb₃₀), in a periodic cell of 12.95 by 12.21 Å at 90° (1.58 nm²) that is 25 Å high. The cell's sides and the held atoms' places were set beforehand, with our DFT code, another plane-wave PAW code.", "dft": "Plane-wave PAW DFT in VASP 6.6.1, with a cutoff of 500 eV, a 2×2 mesh of k-points shifted from Γ by 0.5 and 0.5 of a step, Gaussian smearing of 0.01 eV and a dipole correction. Each gas is one molecule in a box, at the same cutoff. The PAW datasets are VASP's C_GW_new, F_GW_new, Ga_d, H_GW and Sb_GW, whose projectors are applied in real space on slabs. Structures were converged on r²SCAN+rVV10's own forces, to 0.045 eV/Å unless a doubt says otherwise, by our optimiser, in which a learned potential only chooses the next point. Each energy is then a single point from a fresh start, with its total moment held at a whole number. Where a closed shell on a slab had orbitals that polarise easily, or a narrow gap, a start with opposed moments was tried too, and a triplet if that won, if the gap was narrow or, in r²SCAN+rVV10, if one atom had filled and empty levels close together. A molecule with a small gap was tried at other total moments. Other methods began from r²SCAN+rVV10's moments, and on a slab kept an open shell's total. The lowest state is given, and that search can miss a lower one. The values in HSE06-D3(BJ), rev-vdW-DF2 and RPBE are such single points on r²SCAN+rVV10's structures, and not those methods' own minima or saddles. RPBE has no dispersion term, so can put a state that dispersion binds, as it does a large adsorbed molecule, far too high. Short launches in RPBE start each run, seed its spins, and print the charges of r²SCAN+rVV10's orbitals, which they then hold still. Their energies and forces, of which VASP can warn, aren't used. HSE06's exact exchange is on VASP's coarser grid (PRECFOCK = Fast), which by an estimate puts about 1% of such cases off by 0.02 to 0.05 eV, or over 10% of a small value.", "search": "Paths were searched with the potential PET-MAD (PET-MAD-S 1.6, learned from r²SCAN without spin), with D3(BJ) added. From 3 choices of reacting atoms it relaxed 108 poses with the bonds half made, tried to climb from 18 of them to saddles, and drove the bonds from 10 other starts, and found 27 paths, repeats included. The choices were of these sorts: with only F drawn to Ga; with F drawn to Ga and C to Sb; with F drawn to Ga and C to Ga. 5 of the lowest paths were then tried in DFT. The record gives one that runs downhill from the gas if there is one, and otherwise the lowest, preferring those without side reactions. Each saddle has a negative curvature in DFT, and was followed down on both sides. A lower path, or another reaction altogether, may exist. Any barrier between the gas and the path's start wasn't searched for in DFT. Beside those counts, a second search from 32 new starts, with another learned potential, offered DFT two further paths. The path that is given came from it. The lowest product was sought from poses of the whole gas, and then by 188 relaxations in another learned potential, with the fragments set down at random sites or as in like cases' products. DFT relaxed 3 of the forms that those searches gave. The times that are listed leave out those searches' runs on the potentials.", "zero_point_terms": "They are harmonic, from the vibrations of 9 atoms at and around the reacting bonds, with all the others held. DFT's are from central differences of 0.03 Å, which soften the turning of an X–H, so that a free H₂'s or HF's reads up to about 200i cm⁻¹. "}, "known_errors": ["This sort of step hasn't been checked against measurements. Where 17 saddles from the same search were set against experiments, mostly for small molecules on silicon and metals, r²SCAN+rVV10's energy from the gas was off by 0.38 eV on average (70% of their mean size), and too low in 16. These checks, and any counts of repeated searches, are from calculations in our DFT code, another code. The quickest 26 of 28 steps that were searched afresh in both codes had the same sort of outcome, though in one a search found only a part of the path. Their r²SCAN+rVV10 barriers and other energies differed by a mean 0.018 eV (under 2%), and by at most 0.05 eV but for two reaction energies (0.13 and 0.28 eV), whose searches probably found different products. The other 2 weren't compared.", "In a random 44 steps with a whole barrier, a harder search from another seed moved that by a mean 0.04 eV (3%), and lowered no highest saddle by over 0.05 eV, but in two it found only a barrier 0.3 or 0.5 eV (5 or 48%) higher. Of eight with a partial or stray path, it lowered one by 1.05 eV (75% of those barriers' mean). Of 11 with no barrier, it gave a saddle in one. ", "Energies are electronic ones, extrapolated to no smearing, with no zero-point, thermal or entropy terms and no spin–orbit coupling. They hold for this slab and coverage, and the slab's size wasn't varied for this case.", "The usual search tries only some starts, at nearby pairs of sites, so for a dissociation it can miss a much easier route, such as an attack from another side or by a farther atom."], "reacting_bonds": {"mechanism_searched": "One C–F bond parts. The halves were drawn towards open atoms of the surface, but are free to end anywhere, or to part further.", "site_and_mechanism": "with only F drawn to Ga", "bonds_to_break": ["F65–C61"], "pairs_that_the_search_drew_together": ["Ga49–F65"]}, "outcome": "One saddle was found on the path. The lowest product found with no other bond of the gas parted is another form of CH₃ (on 1 Sb) + F (on 1 Ga).", "values": [{"quantity": "barrier", "definition": "The energy of the saddle less that of the path's start.", "eV": {"r²SCAN+rVV10": 0.58, "HSE06-D3(BJ)": 0.74, "rev-vdW-DF2": 0.56, "RPBE": 0.81}, "agreement": "The slab's 3 methods with dispersion span 0.18 eV, or 31% of r²SCAN+rVV10's value.", "zero_point_term_to_add_eV": {"r²SCAN+rVV10": -0.05}}, {"quantity": "saddle's energy from the gas", "definition": "The energy of the saddle less that of the reactants apart. It's negative where the saddle lies below the gas's level.", "eV": {"r²SCAN+rVV10": 0.18, "HSE06-D3(BJ)": 0.38, "rev-vdW-DF2": 0.26, "RPBE": 0.88}, "agreement": "The slab's 3 methods with dispersion agree on the sign, and span 0.20 eV, or 111% of r²SCAN+rVV10's value. RPBE, without dispersion, has the same sign as r²SCAN+rVV10.", "zero_point_term_to_add_eV": {"r²SCAN+rVV10": -0.02}}, {"quantity": "reverse barrier", "definition": "The energy of the saddle less that of the path's end.", "eV": {"r²SCAN+rVV10": 1.57, "HSE06-D3(BJ)": 1.71, "rev-vdW-DF2": 1.51, "RPBE": 1.71}, "agreement": "The slab's 3 methods with dispersion span 0.20 eV, or 13% of r²SCAN+rVV10's value.", "zero_point_term_to_add_eV": {"r²SCAN+rVV10": 0.01}}, {"quantity": "largest rise", "definition": "Each method's own largest rise from one state to a later one, between the reactants and the products, among the states that it calculated. In r²SCAN+rVV10 it's from the path's start to the saddle.", "eV": {"r²SCAN+rVV10": 0.58, "HSE06-D3(BJ)": 0.74, "rev-vdW-DF2": 0.56, "RPBE": 0.88}, "agreement": "The slab's 3 methods with dispersion span 0.18 eV, or 31% of r²SCAN+rVV10's value.", "zero_point_term_to_add_eV": {"r²SCAN+rVV10": -0.05}}, {"quantity": "adsorption energy", "definition": "The energy of the path's start less that of the reactants apart. It's negative where the gas binds, before it reacts. Only places near the reacting sites were searched.", "eV": {"r²SCAN+rVV10": -0.4, "HSE06-D3(BJ)": -0.36, "rev-vdW-DF2": -0.31, "RPBE": 0.07}, "agreement": "The slab's 3 methods with dispersion agree on the sign, and span 0.09 eV, or 23% of r²SCAN+rVV10's value. RPBE, without dispersion, has the opposite sign to r²SCAN+rVV10.", "zero_point_term_to_add_eV": {"r²SCAN+rVV10": 0.03}}, {"quantity": "reaction energy", "definition": "The energy of the path's end less that of the reactants apart. It's negative where the step releases energy. The product is the minimum in which this path ends, and may not be the lowest.", "eV": {"r²SCAN+rVV10": -1.39, "HSE06-D3(BJ)": -1.33, "rev-vdW-DF2": -1.26, "RPBE": -0.83}, "agreement": "The slab's 3 methods with dispersion agree on the sign, and span 0.13 eV, or 9% of r²SCAN+rVV10's value. RPBE, without dispersion, has the same sign as r²SCAN+rVV10.", "zero_point_term_to_add_eV": {"r²SCAN+rVV10": -0.03}}, {"quantity": "reaction energy to the lowest product found", "definition": "The energy of the same bond's splitting, to the lowest product of a separate search over sites and conformers, which a learned potential proposed and DFT relaxed. No path to that product was calculated. This case's series take this value. In it C61 is bonded to H63, H62, H64 and Sb55; F65 is bonded to Ga49.", "eV": {"r²SCAN+rVV10": -1.54, "HSE06-D3(BJ)": -1.51, "rev-vdW-DF2": -1.38, "RPBE": -1.0}, "agreement": "The slab's 3 methods with dispersion agree on the sign, and span 0.16 eV, or 10% of r²SCAN+rVV10's value. RPBE, without dispersion, has the same sign as r²SCAN+rVV10."}], "rate_constants": {"about": "log₁₀ of rates in s⁻¹ over one saddle at one site, by harmonic transition-state theory. Each takes its method's energies, and r²SCAN+rVV10's quantum vibrations of the atoms that the zero-point terms cover, with those under 50 cm⁻¹ raised to that. The spread is that of the methods with dispersion. It isn't the whole error, since tunnelling, other paths, anharmonic motion and the other atoms' entropy are left out. None is given where a barrier is too low for the theory, or from a molecule that the method binds by under 3kT. They haven't been checked against measurements, and aren't rates of growth or etching.", "tables": [{"of": "From the gas over the saddle. It's for a free site and an ideal gas at 1 Torr, and holds while adsorbed molecules mostly desorb again. None is given where they would mostly fill the site.", "rates": [{"celsius": 25, "log10_per_second": {"r²SCAN+rVV10": -1.5, "HSE06-D3(BJ)": -4.8, "rev-vdW-DF2": -2.8, "RPBE": -13.3}, "spread_in_decades": 3.3}, {"celsius": 250, "log10_per_second": {"r²SCAN+rVV10": -0.1, "HSE06-D3(BJ)": -2.0, "rev-vdW-DF2": -0.8, "RPBE": -6.8}, "spread_in_decades": 1.9}, {"celsius": 600, "log10_per_second": {"r²SCAN+rVV10": 0.9, "HSE06-D3(BJ)": -0.2, "rev-vdW-DF2": 0.5, "RPBE": -3.1}, "spread_in_decades": 1.1}]}, {"of": "From the path's start over the saddle. The molecule can desorb instead, so this doesn't rank gases by how readily they react.", "rates": [{"celsius": 25, "log10_per_second": {"r²SCAN+rVV10": 2.0, "HSE06-D3(BJ)": -0.6, "rev-vdW-DF2": 2.3, "RPBE": null}, "spread_in_decades": 2.9}, {"celsius": 250, "log10_per_second": {"r²SCAN+rVV10": 5.9, "HSE06-D3(BJ)": 4.4, "rev-vdW-DF2": 6.1, "RPBE": null}, "spread_in_decades": 1.7}, {"celsius": 600, "log10_per_second": {"r²SCAN+rVV10": 8.0, "HSE06-D3(BJ)": 7.1, "rev-vdW-DF2": 8.1, "RPBE": null}, "spread_in_decades": 1.0}]}, {"of": "Backwards from the path's end over the saddle. ", "rates": [{"celsius": 25, "log10_per_second": {"r²SCAN+rVV10": -14.9, "HSE06-D3(BJ)": -17.2, "rev-vdW-DF2": -13.9, "RPBE": -17.2}, "spread_in_decades": 3.3}, {"celsius": 250, "log10_per_second": {"r²SCAN+rVV10": -3.3, "HSE06-D3(BJ)": -4.6, "rev-vdW-DF2": -2.8, "RPBE": -4.7}, "spread_in_decades": 1.8}, {"celsius": 600, "log10_per_second": {"r²SCAN+rVV10": 2.8, "HSE06-D3(BJ)": 2.0, "rev-vdW-DF2": 3.1, "RPBE": 2.0}, "spread_in_decades": 1.1}]}]}, "states": {"about": "All of these are r²SCAN+rVV10's, unless a key names another method. An atom's number is its place in the cell, and a bonded neighbour is any atom within about 1.3 times the sum of the covalent radii, which at a saddle can be a mere contact. Energies count from the surface before the step, with any arriving gas far away. An imaginary wavenumber is from DFT's curvature along a direction that the optimiser's model gave, so its size is roughly a lower limit. Stiff vibrations are the harmonic ones above 1300 cm⁻¹, of the atoms around the reacting bonds alone. A slab's gap and edges are those of the whole thin slab at its k-points, surface states and underside included, so they aren't the material's own. Those points omit Γ, so they can overstate even the slab's gap, and serve only to compare states. Where a molecule has no bound empty level, its LUMO is a state of its box. The dipole is the whole cell's, and is positive where its positive end is on top. Bader's charges are from VASP's smooth valence density, in basins that critic2 found, and in tests lay up to 0.23 e from those of our DFT code (about 6% of Si's, and 10% of H's). ", "in_order": [{"state": "the surface before the step", "is": "a minimum", "bonded_neighbours_Å": {"Ga49": "Sb43 2.62, Sb59 2.63, Sb55 2.63"}, "bader_charges_e": {"Ga49": 0.32}, "gap_eV": {"r²SCAN+rVV10": 1.33, "HSE06-D3(BJ)": 1.67}, "band_edges_from_the_vacuum_eV": {"r²SCAN+rVV10": {"highest_filled": -5.12, "lowest_empty": -3.79}, "HSE06-D3(BJ)": {"highest_filled": -5.24, "lowest_empty": -3.57}}, "dipole_e_Å": 0.0}, {"state": "the arriving gas", "is": "a molecule of CH₃F", "lengths_Å": {"F65–C61": 1.39}, "stiff_vibrations_per_cm": [1467, 1481, 1483, 3018, 3108, 3110], "bonded_neighbours_Å": {"C61": "H64 1.09, H62 1.09, H63 1.09, F65 1.39", "F65": "C61 1.39"}, "bader_charges_e": {"C61": 0.56, "F65": -0.67}, "homo_lumo_gap_eV": {"r²SCAN+rVV10": 8.3, "HSE06-D3(BJ)": 9.04}}, {"state": "the path's start", "is": "a minimum", "energy_eV": -0.4, "lengths_Å": {"F65–C61": 1.42, "Ga49–F65": 2.35}, "stiff_vibrations_per_cm": [1456, 1465, 1467, 3039, 3146, 3154], "bonded_neighbours_Å": {"Ga49": "F65 2.35, Sb43 2.62, Sb59 2.64, Sb55 2.65", "C61": "H63 1.09, H62 1.09, H64 1.09, F65 1.42", "F65": "C61 1.42, Ga49 2.35"}, "bader_charges_e": {"Ga49": 0.45, "C61": 0.48, "F65": -0.7, "sum over the atoms from the gas": -0.03}, "gap_eV": {"r²SCAN+rVV10": 1.34, "HSE06-D3(BJ)": 1.67}, "dipole_e_Å": 0.34}, {"state": "the saddle", "is": "a saddle", "energy_eV": 0.18, "lengths_Å": {"F65–C61": 1.8, "Ga49–F65": 1.97}, "imaginary_wavenumber_per_cm": 483, "stiff_vibrations_per_cm": [1356, 1388, 3090, 3288, 3294], "bonded_neighbours_Å": {"Ga49": "F65 1.97, Sb59 2.65, Sb55 2.66, Sb43 2.68", "C61": "H63 1.08, H62 1.08, H64 1.08", "F65": "Ga49 1.97"}, "bader_charges_e": {"Ga49": 0.62, "C61": 0.04, "F65": -0.66, "sum over the atoms from the gas": -0.29}, "gap_eV": {"r²SCAN+rVV10": 1.31, "HSE06-D3(BJ)": 1.65}, "dipole_e_Å": 0.07}, {"state": "the path's end", "is": "a minimum", "energy_eV": -1.39, "lengths_Å": {"F65–C61": 3.19, "Ga49–F65": 1.82}, "stiff_vibrations_per_cm": [1433, 1448, 3022, 3126, 3151], "bonded_neighbours_Å": {"Ga49": "F65 1.82, Sb43 2.67, Sb59 2.67, Sb55 2.68", "C61": "H64 1.09, H62 1.09, H63 1.09, Sb56 2.16", "F65": "Ga49 1.82"}, "bader_charges_e": {"Ga49": 0.78, "C61": -0.33, "F65": -0.76, "sum over the atoms from the gas": -0.95}, "gap_eV": {"r²SCAN+rVV10": 1.26, "HSE06-D3(BJ)": 1.6}, "dipole_e_Å": -0.07, "other_bonds_since_the_reactants": "Sb56–C61 formed"}]}, "structures": {"about": "Positions in Å of the reacting groups and the atoms that hold them, with the vacuum along +z. The minima and saddles are r²SCAN+rVV10's. The slab is periodic in its plane, so two bonded atoms may be printed a cell apart.", "the path's start": "Sb43 4.31 1.48 12.71; Ga49 4.31 3.39 14.50; Sb55 6.47 4.77 15.18; Sb56 6.46 -1.33 15.17; Sb59 2.17 4.77 15.19; C61 5.08 1.84 17.38; H62 6.12 1.83 17.03; H63 4.86 0.95 17.96; H64 4.85 2.76 17.93; F65 4.24 1.81 16.24", "the saddle": "Sb43 4.31 1.55 12.79; Ga49 4.31 3.38 14.75; Sb55 6.49 4.83 15.19; Sb56 6.48 -1.50 15.07; Sb59 2.14 4.82 15.22; C61 5.38 0.81 16.16; H62 6.16 1.29 15.59; H63 4.56 0.32 15.66; H64 5.57 0.59 17.20; F65 4.40 2.29 16.40", "the path's end": "Sb43 4.30 1.57 12.78; Ga49 4.31 3.22 14.88; Sb55 6.45 4.78 15.24; Sb56 6.47 -1.61 14.79; Sb59 2.17 4.78 15.23; C61 6.61 -0.22 16.44; H62 7.52 0.36 16.29; H63 5.74 0.44 16.41; H64 6.66 -0.77 17.38; F65 4.30 1.98 16.21"}, "run_times": ["search for the step's paths with the learned potential PET-MAD and D3(BJ) (65 atoms): 1,652 s on 16 vCPUs (AMD EPYC).", "starts for a second search with the learned potential PET-MAD and D3(BJ) (65 atoms): 161 s on 8 vCPUs (AMD EPYC).", "searches for saddles and their ends with a learned potential, and not DFT (65 atoms): 86 s on one shared H100.", "single points on a second search's paths with the learned potential PET-MAD and D3(BJ) (65 atoms): 16 s on 4 vCPUs (AMD EPYC).", "r²SCAN+rVV10 relaxation in VASP, with the learned potential PET-MAD choosing the steps, 6 runs (60 to 65 atoms): 813 to 2,467 s each on 32 vCPUs (AMD EPYC, Intel Xeon).", "r²SCAN+rVV10 single point in VASP, after a rough start in RPBE, 9 runs (60 to 65 atoms): 1,183 to 2,116 s each on 32 vCPUs (AMD EPYC, Intel Xeon).", "r²SCAN+rVV10 relaxation of a molecule in VASP, with the learned potential PET-MAD choosing the steps (5 atoms): 391 s on 8 vCPUs (AMD EPYC).", "r²SCAN+rVV10 single point of a molecule in VASP, after a rough start in RPBE (5 atoms): 122 s on 8 vCPUs (AMD EPYC).", "r²SCAN+rVV10 search for saddles and their ends in VASP, with the learned potential PET-MAD choosing the steps (65 atoms): 46,175 s on 32 vCPUs (AMD EPYC).", "rev-vdW-DF2 single point in VASP, after a rough start in RPBE, 5 runs (60 to 65 atoms): 802 to 1,924 s each on 32 vCPUs (AMD EPYC, Intel Xeon).", "RPBE single point in VASP, after a rough start in RPBE, 5 runs (60 to 65 atoms): 590 to 727 s each on 32 vCPUs (AMD EPYC, Intel Xeon).", "HSE06-D3(BJ) single point in VASP, after a rough start in RPBE, 5 runs (60 to 65 atoms): 2,830 to 10,038 s each on 32 vCPUs (AMD EPYC, Intel Xeon).", "rev-vdW-DF2 single point of a molecule in VASP, after a rough start in RPBE (5 atoms): 35 s on 8 vCPUs (AMD EPYC).", "RPBE single point of a molecule in VASP, after a rough start in RPBE (5 atoms): 16 s on 8 vCPUs (AMD EPYC).", "HSE06-D3(BJ) single point of a molecule in VASP, after a rough start in RPBE (5 atoms): 29 s on 8 vCPUs (AMD EPYC).", "r²SCAN+rVV10 force constants by finite differences in VASP, 4 runs (60 to 65 atoms): 3,605 to 21,689 s each on 32 vCPUs (AMD EPYC).", "r²SCAN+rVV10 force constants by finite differences in VASP (5 atoms): 581 s on 8 vCPUs (AMD EPYC)."]}